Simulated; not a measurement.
{"formula": "Y3MgC", "space_group": "Pm-3m", "property": "optical response and colour of a metal", "method": {"name": "r²SCAN", "program": "dft", "known_error": "In our tests on 21 metals, its reflectance near 633 nm missed the measured one by 4 percentage points in the median, but by 19 to 28 in copper, TiN and AuAl₂, and in an earlier test by 38 in VN."}, "notes": ["The spectrum is that of independent particles, without local fields or spin–orbit coupling. The free electrons' damping isn't calculated, but taken as 0.1 eV. The transitions between bands are smeared by 0.1 eV, and their lifetimes, which would smooth peaks and dips, are left out.", "A reflectance is a flat surface's at normal incidence, and the colour is that of its mirror reflection in daylight. They and ε are means over polarisations. The film is free-standing and has that mean ε, and the sunlight is AM1.5G. The sphere is far smaller than the wavelength, and a value for a range is a mean over photon energy. The dip is the lowest clear local minimum from 390 to 750 nm, and its place is only rough.", "These are the figures of the magnetic order that is given, and can change much with that order. The plasma energy and colour can be far off if the moments are false.", "The lowest plasmon is taken as the first energy at which ε₁ rises through zero with an ε₂ under 2, or under 5 if that zero is sharp. The strongest peak of energy loss can lie far higher. Over 8 eV ε₁ often grazes zero, so the plasmon can be many eV wide, and another zero could have counted. Its energy hasn't been tested against measurement.", "The remaining notes are on the crystal's structure and ground state.", "r²SCAN can give a metal moments that are too large, or that the real one lacks, and can choose the wrong order."], "values": {"unscreened_plasma_energy_of_free_electrons_eV": 2.07, "lowest_plasmon_eV": 12.58, "interband_onset_eV": null, "reflectance_percent": {"450 nm": 49, "550 nm": 46, "633 nm": 42, "650 nm": 41}, "permittivity_at_633_nm": {"ε1": 9.3, "ε2": 14}, "dip_in_reflectance": {"wavelength_nm": 440, "reflectance_percent": 48}, "interband_ε2": {"0.5 eV": 29, "0.75 eV": 18, "1 eV": 14, "1.25 eV": 12, "1.5 eV": 12, "2 eV": 14, "3 eV": 13, "5 eV": 3.2}, "colour_CIELAB": {"L*": 74, "a*": -4, "b*": -5, "C*": 6}, "sunlight_absorbed_by_an_opaque_piece_percent": 54, "daylight_through_a_10_nm_film_percent": 26, "absorption_of_a_small_sphere_in_water_um2_per_um3": {"400 to 700 nm": 15, "700 to 1350 nm": 6.5}, "mean_interband_ε2_from_800_to_2500_nm": 15}, "structure": {"cell": {"a": 4.99}, "sites": [["Y", "3c", 0, 0.5, 0.5], ["Mg", "1a", 0, 0, 0], ["C", "1b", 0.5, 0.5, 0.5]], "relaxed_in": "r²SCAN", "starting_structure": "a calculated one, made by putting other elements into a structure from the Materials Project or the Crystallography Open Database and relaxing it with the learned potential PET-OMat"}, "ground_state": {"method": "r²SCAN", "program": "dft", "energy_above_hull_meV_per_atom": 0, "magnetic_order": "ferromagnetic"}, "notes_on_the_results": {"notes": ["The mean ε₁ first rises through zero at 0.67 eV, but with an ε₂ of 21 that is too damped to count as a plasmon. The lowest zero that is sharp, or has little loss, is the plasmon at 12.58 eV.", "Up to 8 eV, the mean ε₂ of the transitions between bands has local peaks of 22 at 2.4 eV and 5.4 at 5.6 eV. It is already over 1 at 0.3 eV, the lowest energy that is looked at, so no onset is given. A clear window, in which it stays under 1 just above the plasmon, is looked for only where the plasmon lies under 5 eV.", "Between 0.5 and 5 eV, a small sphere of it in water absorbs with its most prominent peak at 4.70 eV, where its cross-section for each volume is 96 μm² per μm³ and ε is −1.1 + 3.7i. The sphere's plasmon needs ε₁ near −3.5 and a small ε₂."]}, "run_times": {"this_property": ["r²SCAN single point with independent-particle optics (5 atoms, 686 k-points, 76 bands, k·p interpolation between the k-points, spin-polarised): 47 s on 4 vCPUs (AMD EPYC)."]}}